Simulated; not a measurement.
{"film": "Mo", "face": "Mo(110)", "precursor": "Mo(N(CH3)2)4", "co_reactants": ["B2H6"], "about": "A calculated cycle of thermal atomic layer deposition (ALD), in growth on one face of the film itself, so it says nothing of nucleation on another material. Its values are calculated, and use a measurement only where they say so. The precursor and the process may never have been tried, and volatility wasn't calculated. * marks an adsorbed species, (g) a gas and (s) a solid. Formulas show which atoms are joined, and no multiple bonds.", "caveat": "In rev-vdW-DF2's tests of this slab with Cl, CO and an adatom, a finer k-mesh than the energies' moved an energy of adsorption by up to 0.03 eV (1.5%), a wider cell (where the site was the same) by 0.02 eV (0.8%), and more held layers by 0.02 eV (0.9%), where the percentages are of those energies' mean size.", "series": ["Thermal ALD on Mo(110) with B2H6, in which the metal's precursor changes", "Thermal ALD on Mo(110) from Mo(N(CH3)2)4, in which the co-reactant changes", "Thermal ALD from Mo(N(CH3)2)4 and B2H6, in which the film or its face changes"], "conditions": "Mo(N(CH3)2)4 at 10 Pa for 2 s, then B2H6 at 100 Pa for 10 s, each followed by 5 s in vacuum. Single BH3 units are in equilibrium with larger molecules, which are taken to land as such units with no barrier.", "method": {"slab": "The slab was cut from the crystal at rev-vdW-DF2's lattice (a = 3.149 Å), and is 6.7 Å thick, with its lowest 50% of atoms held.", "dft": "Plane-wave PAW DFT in our DFT code. Each adsorbed fragment and each step was calculated alone on a slab about 11 to 14 Å wide. Learned potentials proposed poses and paths, and rev-vdW-DF2 gave the structures and the adsorbates' harmonic vibrations. r²SCAN+rVV10, optB88-vdW and RPBE are single points on those. optB88-vdW is close kin to rev-vdW-DF2, so their agreement shows little. RPBE has no dispersion, and can leave a molecule unbound on those structures, which acts as a false barrier to its landing, so its kinetics means little for bulky precursors.", "network": "The steps were listed by rule: the loss of each ligand, the scissions of small fragments, chosen transfers of H and of ligands, and the ways to volatile products. A step outside that list may be faster. A metal complex or silane that any of our cycles doses is taken only in the pose in which it lands, even where a step makes it on the face. Some have a form that is lower by 0.2 to about 2 eV, so such a step can be far too slow. A larger ligand breaks down only by the one or two routes that a rough search with the learned potential PET-MAD found easiest, and takes H in one order. That choice matters: for one Ru precursor, adding other cycles' carbon fragments cut the growth 7 to 600 times, and the precursor's own deposition thousands of times.", "rates": "Harmonic transition-state theory, on the adsorbates' own modes less a saddle's lowest, with those under 50 cm⁻¹ raised to that, and ideal gases with their full entropy. There's no tunnelling, and equivalent paths count once. Diffusion and a molecule's landing in its adsorbed state are assumed to have no barrier. An atom joins or leaves a solid, with no barrier, as a bare adatom. On a flat face a lone one usually lies well above the solid, so the last ligand may leave more easily at a real step or island. A metal atom can also do so with one of the face's O, as at a kink, and in a further run with one halogen. Either can give etching, which may or may not be real. Where DFT's layers of a compound film's own elements, or of Al or Zn, gather into islands, atoms also pass straight between those and the solids, which can speed etching as well as growth, though a step's values are a lone adatom's. Other atoms first have to leave theirs.", "simulation": "Our own mean-field rate equations, with 15 sites a nm² and nothing fitted to measurements, ran from the clean face for up to 100 cycles. Residues can go on building up for thousands, so even a growth that isn't marked as still changing may later fall, or stop. By-products never return, one with a metal, Si or B but no C or H leaves no faster than its vapour pressure in that functional allows (where it isn't also a reactant, and the calculated solids and 100 Pa of O2 can make it up; RPBE's is often many powers of ten above the others', and can give false etching), and the face keeps its structure. In a cycle, residues stay on top and block the face, and a solid that their chemical potentials favour is only noted. The precursor was also run by itself, on the steps that all its cycles on this face share, and once more with its metal's carbides, nitrides, oxides and phosphides free to grow and one atomic layer of the film within reach. Any carbon of its own can also become graphite, with no barrier, in a third such run, and in no other. In those three its own O, and its N except on a nitride, are crowded as its other fragments are. No other solid has a surface of its own, so the model can miss the growth of an oxide that ends a real window. The cycles ended sooner only where they repeated exactly, or were very slow to integrate. Any others are marked as still changing if their deposit varied by over 5% plus 0.005 atoms a nm² in the last 30, unless they swing. A swing's mean can depend on the time steps. Si or B that nothing takes up stays adsorbed, so its dose limits itself by assumption. Bare foreign adatoms that are under 1e-20 a site name no solid, unless the face also holds islands of them, or bare carbon chains.", "crowding": "A fragment's binding weakens as in DFT's layers of it, or of one with the same two or more atoms other than H, and steeply beyond the densest, which a small cell can make too sharp for a large ligand. Any other, and NH3, is raised by the layer's spreading pressure times its van der Waals footprint, and if it's volatile by at most its binding. Any attraction in DFT's layers is left out, unless single atoms gather into islands. A gas with a calculated vapour pressure counts as volatile above 1e-4 Pa, a sharp switch that can itself start or stop the growth. Only this cycle's own layers lend their curves, so another cycle on this face may crowd the same fragment differently. A molecule that may lie on top of the layer takes almost no room, so one that evaporates slowly can pile up past a layer. A metal complex's saddle is raised as its reactants are, and any other by the mean of its two sides. There are no hydrogen bonds between unlike species, so NH3 and H2O are hindered too much. In 5678 of our rev-vdW-DF2 calculations of a fragment or a saddle in a layer of another, made after this rule was chosen, the mean rise was 0.52 eV, and 0.80 eV by this rule, whose mean error was 0.50 eV (77% of the rises' mean size). 40% of those layers were of O, CO, Cl or F, and 75% on pure metals. A full layer can jam, since a step's products need their whole size in it, which can give a false lack of growth. Growth can be very sensitive to those sizes: making one residue 7% smaller cut one cycle's a hundredfold, and giving fragments that differ only in H their own sizes, in place of one, moved some onsets by over 200 K, in several functionals alike. The model also assumes that H crowds only H, that bare metal atoms crowd only each other, that a co-reactant's own O, N, halogen, Si, B, Al or Zn species crowd only each other (but for O beside a halide or oxide precursor), and that all the rest crowd each other. In DFT's layers those groups do crowd each other. The assumption stands in for a real layer's defects and for reactions on top of it, so the groups' amounts can add up to more than a real face holds. One further run has a single group. Where a layer was calculated in two cells, and its lone fragment binds more strongly in the wider one than in the narrower, that gain is left out, as is any smaller repulsion. B with one or two H or halogens and no layer of its own is assumed to be crowded as B is, since by its footprint a full layer of B could never leave."}, "checks_against_measurements": ["This model missed our pass mark against published processes (70% of each outcome right, and temperatures within 50 K, better than guessing their median and 75% in order). So did an earlier version, whose cases guided its changes. It ran at its own doses, on flat faces, and is fitted to no case, but wasn't built blind to any. Growth counted, self-limited or not, at any temperature that the paper tried, unless one foreign solid stayed favoured. The figures are rev-vdW-DF2's. Its new cases are too few for a pass. Of 6 processes that grew the metal, it grew it in 3, but all of those are just old cases with one more dose. In 6 that grew an oxide or a nitride, it grew no metal, but nothing else either. For 7 precursors, its temperatures of decomposition were a mean 219 K from the published ones (42% of the absolute temperature; +162 K with its sign), or 120 K (23%; +40 K) if their carbon can become graphite, against 85 K for guessing their median. Many of the published ones are only upper bounds, and one is disputed. On the old cases, which are no test of the changes, it grew the metal in 19 of the 24 that did (RPBE in 4, and rev-vdW-DF2 in 2 if every adsorbate crowds every other), and wrongly in 3 of the 11 that didn't. It was off by 78 K (16%; +58 K) in 18 lowest reported temperatures of growth, against 47 K for guessing, and by 267 K (50%; +255 K) in 8 of decomposition, or 126 K (24%; +37 K) with graphite, against 86 K. Temperatures outside 50 to 650 °C count as those ends, and without graphite 9 of the 15 precursors didn't decompose below 650 °C. Most of the processes that grew the metal burn the ligands of Ru, Rh or Ir, and none confirms the model's growth from a chloride, or of a silicide or an aluminide.", "Against the tabulated enthalpies of 26 whole reactions of 12 precursors (halides, carbonyls and RuO₄), for each molecule of precursor, the mean absolute error was 1.57 eV (47% of the mean size) in rev-vdW-DF2, 1.59 (47%) in r²SCAN+rVV10, 1.94 (57%) in optB88-vdW and 1.76 (52%) in RPBE. Every one was too far uphill in every method, so the methods' spread doesn't show this error. VASP repeated three of them in all but RPBE, and was a further 0.05 to 0.36 eV uphill (2% to 13% of the error). In rev-vdW-DF2, 93 differences between them of over 0.3 eV (5.1 on average) were 15% off, and 95% had the right sign. So rev-vdW-DF2 missed our pass mark (0.5 eV and 15%). For 3 that burn two precursors' ligands, the mean absolute error was 5.53 eV (8.9% of the mean size) in rev-vdW-DF2, 4.46 (7.1%) in r²SCAN+rVV10, 5.67 (9.1%) in optB88-vdW and 4.88 (7.8%) in RPBE. So rev-vdW-DF2 missed our pass mark (the same).", "Against 15 barriers of small molecules on Ru, Rh, Ir and NiAl, derived from measurements (three are those of functionals that match molecular beams, one of them RPBE), the mean absolute error was 0.41 eV (46% of the mean size) in rev-vdW-DF2, 0.50 (55%) in r²SCAN+rVV10, 0.35 (39%) in optB88-vdW and 0.16 (18%) in RPBE. On average rev-vdW-DF2 put the 7 from the gas 0.56 eV (77%) too low, the 5 splittings on the surface 0.29 eV (31%) too low and the 3 recombinations 0.28 eV (22%) too high. In rev-vdW-DF2, 29 differences between them of over 0.2 eV (0.87 on average) were 58% off, and 86% had the right sign. So rev-vdW-DF2 missed our pass mark (0.2 eV and 25%, with differences under 50% off and 85% right in sign). RPBE met it. Trends between faces are barely tested. No measured case had a halogen, a precursor or a large ligand, or was on Mo or a silicide.", "Against 9 binding energies of H, O and small molecules on Ru, Rh and Ir, derived from measurements, the mean absolute error was 0.33 eV (29% of the mean size) in rev-vdW-DF2, 0.49 (43%) in r²SCAN+rVV10, 0.33 (29%) in optB88-vdW and 0.29 (25%) in RPBE. In rev-vdW-DF2, all of them were too strong. RPBE's error is mostly that of NH₃ and two alkanes, which it binds too weakly or not at all. In rev-vdW-DF2, 7 differences between them of over 0.2 eV (0.61 on average) were 25% off, and 100% had the right sign. So rev-vdW-DF2 missed our pass mark (0.2 eV and 25%, with differences under 50% off and 85% right in sign). Trends between faces are barely tested. No measured case had a halogen, a precursor or a large ligand, or was on Mo or a compound."], "this_network": {"fragments": 53, "steps": {"with a saddle": 82, "with an estimated top": 3}, "layers": 14}, "how_steps_are_given": "Each functional's list is the reaction energy and the barrier (electronic, in eV), and log10 of the rate constant per second at 200, 300 and 400 °C. All are for the bare face, and count from reactants that lie apart, so crowding changes them. A rate is the constant times each reactant's coverage, and a landing's is for one site at its dose's pressure. The bonds and the prefactor are rev-vdW-DF2's, and the prefactor goes with the electronic barrier at 300 °C. The lists of fastest steps rank only scissions, chosen transfers and desorption, and not additions or most other reverse steps, which may be faster.", "cycle": {"simulation": "rev-vdW-DF2's at 400 °C", "outcome": "no growth of Mo, with solid B favoured", "route": "A closed route for one unit of film, which doesn't run at any useful rate. It's pieced together from the commonest steps in any of that simulation's cycles, with a preference for taking up a co-reactant and for ordinary by-products.", "net": {"reaction": "Mo(N(CH3)2)4(g) + 4 BH3(g) → Mo(s) + 4 BH2N(CH3)2(g) + 2 H2(g)", "electronic energy, and free energy at 200, 300 and 400 °C with each gas at 1 bar, in eV": {"rev-vdW-DF2": [-8.36, -8.56, -8.63, -8.71], "r²SCAN+rVV10": [-8.31, -8.51, -8.59, -8.66], "optB88-vdW": [-8.02, -8.22, -8.29, -8.37], "RPBE": [-8.08, -8.28, -8.35, -8.43]}, "agreement": "The functionals agree on the sign at 300 °C, where they differ by up to 0.34 eV, or 4% of its mean size.", "by_other_methods": {"about": "Enthalpy at 298 K, partly from measurement. The gases and the solid's free atoms are in each method, in Gaussians, with rev-vdW-DF2's vibrations. The atoms condense by their elements' measured enthalpies of sublimation (CRC Handbook, 2000), and a compound forms from its elements in rev-vdW-DF2. It has no spin–orbit coupling, whose lowering of a heavy atom would put deposition further downhill. No rate or simulation uses it. Against the tabulated enthalpies of 12 reductions of gaseous halides and oxides by H₂, the mean absolute error was 0.46 eV (20% of the mean size) in ωB97M-V, 0.55 (23%) in ωB97M(2) and 0.35 (15%) in CCSD(T). So ωB97M-V missed our pass mark (0.5 eV and 15%). On the 26 reactions by which the slabs' methods were checked, the mean absolute error was 0.72 eV (21% of the mean size) in ωB97M-V, 0.85 (25%) in ωB97M(2) and 0.32 (9.4%) in CCSD(T). On the 3 that burn ligands, the mean absolute error was 1.68 eV (2.7% of the mean size) in ωB97M-V, 1.68 (2.7%) in ωB97M(2) and 0.32 (2.1%) in CCSD(T) (on the 1 that gave a value). No scored case had Rh or Ir.", "enthalpy_at_25_°C_eV": {"CCSD(T)": -8.63, "ωB97M-V": -8.94, "ωB97M(2)": -8.55}}}, "doses": [{"dose": "Mo(N(CH3)2)4", "sum": "Mo(N(CH3)2)4(g) + 4 B* + 8 H* → Mo(s) + 4 BH2N(CH3)2(g)", "steps": [{"step": "Mo(N(CH3)2)4(g) → Mo(N(CH3)2)4*", "rev-vdW-DF2": [-4.01, 0.0, 3.7, 3.6, 3.6], "r²SCAN+rVV10": [-4.4, 0.0, 3.7, 3.6, 3.6], "optB88-vdW": [-3.98, 0.0, 3.7, 3.6, 3.6], "RPBE": [-0.48, 0.0, -0.5, -1.3, -1.8]}, {"step": "Mo(N(CH3)2)4* → Mo(N(CH3)2)3* + N(CH3)2*", "rev-vdW-DF2": [-1.55, 0.05, 12.4, 12.5, 12.6], "r²SCAN+rVV10": [-1.57, 0.05, 12.4, 12.5, 12.5], "optB88-vdW": [-1.57, 0.04, 12.5, 12.6, 12.6], "RPBE": [-2.1, 0.0, 13.0, 13.1, 13.1], "bonds_at_the_saddle": "Mo–N 2.77 Å", "log10_prefactor": 12.9}, {"step": "Mo(N(CH3)2)3* → Mo(N(CH3)2)2* + N(CH3)2*", "rev-vdW-DF2": [-0.82, 0.54, 7.4, 8.4, 9.0], "r²SCAN+rVV10": [-0.87, 0.54, 7.3, 8.3, 9.0], "optB88-vdW": [-0.78, 0.54, 7.3, 8.3, 9.0], "RPBE": [-0.64, 0.5, 7.8, 8.7, 9.3], "bonds_at_the_saddle": "Mo–N 2.90 Å", "log10_prefactor": 13.1}, {"step": "Mo(N(CH3)2)2* → Mo(N(CH3)2)* + N(CH3)2*", "rev-vdW-DF2": [0.57, 0.98, 3.0, 4.8, 6.0], "r²SCAN+rVV10": [0.59, 1.0, 2.8, 4.6, 5.9], "optB88-vdW": [0.59, 0.99, 2.9, 4.7, 6.0], "RPBE": [0.6, 1.04, 2.4, 4.3, 5.6], "bonds_at_the_saddle": "Mo–N 2.90 Å", "log10_prefactor": 13.4}, {"step": "Mo(N(CH3)2)* → Mo* + N(CH3)2*", "rev-vdW-DF2": [-0.13, 0.48, 7.9, 8.7, 9.4], "r²SCAN+rVV10": [-0.15, 0.46, 8.1, 9.0, 9.5], "optB88-vdW": [-0.12, 0.48, 7.9, 8.7, 9.3], "RPBE": [-0.07, 0.55, 7.1, 8.1, 8.8], "bonds_at_the_saddle": "Mo–N 2.54 Å", "log10_prefactor": 13.0}, {"step": "B* + H* → BH*", "times": "4", "rev-vdW-DF2": [0.02, 0.43, 8.7, 9.5, 10.0], "r²SCAN+rVV10": [0.08, 0.47, 8.3, 9.2, 9.8], "optB88-vdW": [0.0, 0.46, 8.4, 9.2, 9.8], "RPBE": [-0.01, 0.43, 8.7, 9.5, 10.0], "bonds_at_the_saddle": "B–H 1.79 Å", "log10_prefactor": 13.3}, {"step": "BH* + H* → BH2*", "times": "4", "rev-vdW-DF2": [-0.1, 0.31, 10.0, 10.6, 11.0], "r²SCAN+rVV10": [-0.04, 0.36, 9.4, 10.1, 10.6], "optB88-vdW": [-0.12, 0.3, 10.0, 10.6, 11.0], "RPBE": [-0.12, 0.26, 10.5, 11.0, 11.3], "bonds_at_the_saddle": "B–H 1.79 Å", "log10_prefactor": 13.3}, {"step": "N(CH3)2* + BH2* → BH2N(CH3)2*", "times": "4", "rev-vdW-DF2": [-0.37, 0.86, 3.5, 5.1, 6.3], "r²SCAN+rVV10": [-0.3, 0.97, 2.4, 4.2, 5.5], "optB88-vdW": [-0.37, 0.85, 3.6, 5.2, 6.4], "RPBE": [-0.4, 0.78, 4.4, 5.9, 6.9], "bonds_at_the_saddle": "B–N 2.34 Å", "log10_prefactor": 12.7}, {"step": "BH2N(CH3)2* → BH2N(CH3)2(g)", "times": "4", "rev-vdW-DF2": [2.5, 2.5, -8.4, -3.8, -0.6], "r²SCAN+rVV10": [2.77, 2.77, -11.3, -6.2, -2.6], "optB88-vdW": [2.39, 2.39, -7.2, -2.8, 0.2], "RPBE": [1.35, 1.35, 3.9, 6.4, 8.1], "log10_prefactor": 18.2}, {"step": "Mo* → Mo(s)", "reaction_energy_eV": {"rev-vdW-DF2": -1.12, "r²SCAN+rVV10": -1.18, "optB88-vdW": -1.03, "RPBE": -0.99}}]}, {"dose": "B2H6", "sum": "4 BH3(g) → 2 H2(g) + 4 B* + 8 H*", "steps": [{"step": "BH3(g) → BH3*", "times": "4", "rev-vdW-DF2": [-2.97, 0.0, 0.8, 2.4, 3.6], "r²SCAN+rVV10": [-3.18, 0.0, 0.1, 1.9, 3.2], "optB88-vdW": [-2.81, 0.0, 1.4, 2.9, 4.0], "RPBE": [-2.44, 0.0, 1.3, 2.9, 4.0]}, {"step": "BH3* → BH2* + H*", "times": "4", "rev-vdW-DF2": [-0.2, 0.4, 10.1, 10.7, 11.2], "r²SCAN+rVV10": [-0.29, 0.36, 10.5, 11.1, 11.5], "optB88-vdW": [-0.17, 0.42, 9.8, 10.5, 11.0], "RPBE": [-0.19, 0.35, 10.6, 11.1, 11.5], "bonds_at_the_saddle": "B–H 1.78 Å", "log10_prefactor": 14.2}, {"step": "BH2* → BH* + H*", "times": "4", "rev-vdW-DF2": [0.1, 0.41, 9.3, 10.0, 10.5], "r²SCAN+rVV10": [0.04, 0.4, 9.4, 10.1, 10.5], "optB88-vdW": [0.12, 0.42, 9.2, 9.9, 10.4], "RPBE": [0.12, 0.38, 9.6, 10.3, 10.7], "bonds_at_the_saddle": "B–H 1.79 Å", "log10_prefactor": 13.6}, {"step": "BH* → B* + H*", "times": "4", "rev-vdW-DF2": [-0.02, 0.42, 8.9, 9.6, 10.1], "r²SCAN+rVV10": [-0.08, 0.39, 9.2, 9.9, 10.3], "optB88-vdW": [0.0, 0.47, 8.4, 9.2, 9.7], "RPBE": [0.01, 0.44, 8.7, 9.4, 9.9], "bonds_at_the_saddle": "B–H 1.79 Å", "log10_prefactor": 13.3}, {"step": "2 H* → H2*, with no saddle by assumption", "times": "2", "note": "Many starts of H2* fell apart as they relaxed on the learned potential PET-MAD, so the simulation lets it split and rejoin with no saddle, beside any path that has one. DFT didn't test that.", "reaction_energy_eV": {"rev-vdW-DF2": 1.01, "r²SCAN+rVV10": 1.13, "optB88-vdW": 0.99, "RPBE": 0.95}}, {"step": "H2* → H2(g)", "times": "2", "rev-vdW-DF2": [0.4, 0.4, 10.5, 11.1, 11.6], "r²SCAN+rVV10": [0.49, 0.49, 9.5, 10.3, 10.9], "optB88-vdW": [0.35, 0.35, 11.0, 11.6, 11.9], "RPBE": [0.21, 0.21, 12.6, 12.8, 13.0], "log10_prefactor": 14.7}]}]}, "competing_reactions": {"fastest_steps_of_each_reactant_and_ligand": {"Mo(N(CH3)2)4*": [{"step": "Mo(N(CH3)2)4* → Mo(N(CH3)2)3* + N(CH3)2*", "values": "as above"}, {"step": "Mo(N(CH3)2)4* → Mo(CH3NCH2)(N(CH3)2)3* + H*", "rev-vdW-DF2": [-1.2, 0.39, 10.0, 10.6, 10.9], "r²SCAN+rVV10": [-1.3, 0.44, 9.6, 10.2, 10.6], "optB88-vdW": [-1.07, 0.45, 9.4, 10.0, 10.5], "RPBE": [-1.12, 0.21, 11.9, 12.1, 12.3], "bonds_at_the_saddle": "C–H 1.51 Å", "log10_prefactor": 14.0}, {"step": "Mo(N(CH3)2)4* + H* → Mo(N(CH3)2)3* + HN(CH3)2*", "rev-vdW-DF2": [-0.8, 1.39, -1.6, 1.0, 2.8], "r²SCAN+rVV10": [-0.75, 1.47, -2.4, 0.3, 2.2], "optB88-vdW": [-0.86, 1.42, -2.0, 0.6, 2.5], "RPBE": [-1.62, 1.33, -1.0, 1.5, 3.2], "bonds_at_the_saddle": "Mo–N 2.28 Å, N–H 1.35 Å", "log10_prefactor": 13.2}, {"step": "Mo(N(CH3)2)4* → Mo(N(CH3)2)4(g)", "rev-vdW-DF2": [4.01, 4.01, -20.4, -13.1, -7.9], "r²SCAN+rVV10": [4.4, 4.4, -24.6, -16.5, -10.9], "optB88-vdW": [3.98, 3.98, -20.1, -12.8, -7.7], "RPBE": [0.48, 0.48, 13.0, 13.1, 13.1], "log10_prefactor": 22.2}], "BH3*": [{"step": "BH3* → BH2* + H*", "values": "as above"}, {"step": "BH3* → BH3(g)", "rev-vdW-DF2": [2.97, 2.97, -14.5, -9.0, -5.2], "r²SCAN+rVV10": [3.18, 3.18, -16.7, -10.9, -6.8], "optB88-vdW": [2.81, 2.81, -12.8, -7.6, -4.0], "RPBE": [2.44, 2.44, -8.8, -4.4, -1.3], "log10_prefactor": 17.1}], "N(CH3)2*": [{"step": "N(CH3)2* → CH3NCH2* + H*", "rev-vdW-DF2": [-0.8, 0.67, 7.1, 8.1, 8.8], "r²SCAN+rVV10": [-0.91, 0.65, 7.3, 8.3, 8.9], "optB88-vdW": [-0.7, 0.78, 5.9, 7.1, 8.0], "RPBE": [-0.68, 0.76, 6.1, 7.3, 8.1], "bonds_at_the_saddle": "C–H 1.40 Å", "log10_prefactor": 14.0}]}, "the_precursor_alone": {"about": "One dose and purge of the precursor on the clean face at 400 °C, in rev-vdW-DF2's simulation.", "gases_given_off_less_taken_up_per_nm2": {"H2(g)": 12, "Mo(N(CH3)2)4(g)": -1.0, "N2(g)": 0.11}, "left_on_each_nm2": {"N*": 3.9, "C2*": 3.8, "C*": 0.65}, "one_of_its_routes": "Mo(N(CH3)2)4(g) → Mo(s) + 12 H2(g) + 4 C2* + 4 N*", "steps": [{"step": "Mo(N(CH3)2)4(g) → Mo(N(CH3)2)4*", "values": "as above"}, {"step": "Mo(N(CH3)2)4* → Mo(N(CH3)2)3* + N(CH3)2*", "values": "as above"}, {"step": "Mo(N(CH3)2)3* → Mo(N(CH3)2)2* + N(CH3)2*", "values": "as above"}, {"step": "Mo(N(CH3)2)2* → Mo(CH3NCH2)(N(CH3)2)* + H*", "rev-vdW-DF2": [-0.77, 0.82, 5.5, 6.7, 7.5], "r²SCAN+rVV10": [-0.88, 0.84, 5.3, 6.5, 7.4], "optB88-vdW": [-0.64, 0.95, 4.1, 5.6, 6.6], "RPBE": [-0.55, 1.03, 3.3, 4.9, 6.0], "bonds_at_the_saddle": "C–H 1.37 Å", "log10_prefactor": 13.9}, {"step": "Mo(CH3NCH2)(N(CH3)2)* → Mo(N(CH3)2)* + CH3NCH2*", "rev-vdW-DF2": [0.54, 0.98, 2.6, 4.5, 5.8], "r²SCAN+rVV10": [0.56, 1.04, 2.1, 4.0, 5.3], "optB88-vdW": [0.53, 0.95, 2.9, 4.7, 6.0], "RPBE": [0.47, 0.94, 3.2, 4.9, 6.1], "bonds_at_the_saddle": "Mo–N 2.92 Å", "log10_prefactor": 13.1}, {"step": "Mo(N(CH3)2)* → Mo* + N(CH3)2*", "values": "as above"}, {"step": "N(CH3)2* → CH3NCH2* + H*", "times": "3", "values": "as above"}, {"step": "CH3NCH2* → CH3NCH* + H*", "times": "4", "rev-vdW-DF2": [-0.65, 0.35, 10.7, 11.2, 11.5], "r²SCAN+rVV10": [-0.75, 0.35, 10.7, 11.2, 11.5], "optB88-vdW": [-0.62, 0.38, 10.4, 10.9, 11.3], "RPBE": [-0.59, 0.38, 10.4, 10.9, 11.3], "bonds_at_the_saddle": "C–H 1.55 Å", "log10_prefactor": 14.3}, {"step": "CH3NCH* → CH3N* + CH*", "times": "4", "rev-vdW-DF2": [-1.0, 0.79, 5.2, 6.6, 7.6], "r²SCAN+rVV10": [-1.09, 0.85, 4.6, 6.1, 7.2], "optB88-vdW": [-1.04, 0.75, 5.6, 7.0, 7.9], "RPBE": [-1.05, 0.79, 5.2, 6.6, 7.6], "bonds_at_the_saddle": "C–N 1.96 Å", "log10_prefactor": 13.5}, {"step": "CH3N* → CH2N* + H*", "times": "4", "rev-vdW-DF2": [-0.17, 0.48, 8.4, 9.0, 9.5], "r²SCAN+rVV10": [-0.22, 0.47, 8.4, 9.0, 9.5], "optB88-vdW": [-0.12, 0.54, 7.6, 8.4, 9.0], "RPBE": [-0.05, 0.58, 7.2, 8.1, 8.7], "bonds_at_the_saddle": "C–H 1.56 Å", "log10_prefactor": 13.2}, {"step": "CH2N* → HCN* + H*", "times": "4", "rev-vdW-DF2": [-0.71, 0.38, 10.4, 10.9, 11.2], "r²SCAN+rVV10": [-0.86, 0.31, 11.2, 11.5, 11.8], "optB88-vdW": [-0.62, 0.48, 9.3, 10.0, 10.5], "RPBE": [-0.59, 0.49, 9.3, 9.9, 10.4], "bonds_at_the_saddle": "C–H 1.35 Å", "log10_prefactor": 14.2}, {"step": "HCN* → CN* + H*", "times": "4", "rev-vdW-DF2": [-0.12, 1.12, 2.9, 4.8, 6.1], "r²SCAN+rVV10": [-0.18, 1.14, 2.7, 4.6, 5.9], "optB88-vdW": [-0.11, 1.14, 2.7, 4.6, 5.9], "RPBE": [-0.08, 1.16, 2.5, 4.4, 5.8], "bonds_at_the_saddle": "C–H 1.65 Å", "log10_prefactor": 14.6}, {"step": "CN* → C* + N*", "times": "4", "rev-vdW-DF2": [-0.51, 1.45, -1.8, 0.8, 2.7], "r²SCAN+rVV10": [-0.58, 1.51, -2.5, 0.3, 2.2], "optB88-vdW": [-0.52, 1.43, -1.6, 1.0, 2.8], "RPBE": [-0.43, 1.41, -1.4, 1.2, 3.0], "bonds_at_the_saddle": "C–N 1.88 Å", "log10_prefactor": 13.6}, {"step": "CH* → C* + H*", "times": "4", "rev-vdW-DF2": [-0.01, 1.11, 2.3, 4.2, 5.5], "r²SCAN+rVV10": [-0.03, 1.18, 1.5, 3.5, 4.9], "optB88-vdW": [0.04, 1.17, 1.6, 3.6, 5.0], "RPBE": [0.16, 1.24, 0.9, 3.0, 4.5], "bonds_at_the_saddle": "C–H 1.53 Å", "log10_prefactor": 13.9}, {"step": "2 C* → C2*", "times": "4", "rev-vdW-DF2": [-0.13, 1.65, -4.3, -1.3, 0.9], "r²SCAN+rVV10": [-0.1, 1.72, -5.0, -1.9, 0.4], "optB88-vdW": [-0.21, 1.57, -3.5, -0.6, 1.4], "RPBE": [-0.35, 1.39, -1.5, 1.1, 2.8], "bonds_at_the_saddle": "C–C 2.06 Å", "log10_prefactor": 13.2}, {"step": "2 H* → H2*, with no saddle by assumption", "times": "12", "values": "as above"}, {"step": "H2* → H2(g)", "times": "12", "values": "as above"}, {"step": "Mo* → Mo(s)", "values": "as above"}]}, "by_thermodynamics": {"about": "Each reactant's most favourable overall reaction by itself or with the film, whatever its rate, among the calculated solids and this network's gases, by rev-vdW-DF2's free energy at 300 °C.", "Mo(N(CH3)2)4": {"reaction": "23 Mo(s) + Mo(N(CH3)2)4(g) → 8 Mo2C(s) + 4 Mo2N(s) + 12 H2(g)", "electronic energy, and free energy at 200, 300 and 400 °C with each gas at 1 bar, in eV": {"rev-vdW-DF2": [-6.61, -15.47, -16.73, -18.03], "r²SCAN+rVV10": [-4.98, -13.84, -15.09, -16.4], "optB88-vdW": [-6.14, -14.99, -16.25, -17.55], "RPBE": [-2.38, -11.24, -12.49, -13.79]}, "agreement": "The functionals agree on the sign at 300 °C, where they differ by up to 4.24 eV, or 28% of its mean size."}, "B2H6": {"reaction": "2 Mo(s) + B2H6(g) → 2 MoB(s) + 3 H2(g)", "electronic energy, and free energy at 200, 300 and 400 °C with each gas at 1 bar, in eV": {"rev-vdW-DF2": [-2.15, -3.48, -3.68, -3.89], "r²SCAN+rVV10": [-2.09, -3.41, -3.61, -3.82], "optB88-vdW": [-1.77, -3.1, -3.3, -3.51], "RPBE": [-1.76, -3.09, -3.29, -3.5]}, "agreement": "The functionals agree on the sign at 300 °C, where they differ by up to 0.39 eV, or 11% of its mean size."}}, "decomposition_in_the_gas": {"method": "Single points in Gaussian bases in our DFT code, on PBE0-D3(BJ) structures, for the single steps that a search with the learned potential OrbMol-v2 found likeliest. Saddles have transition-state theory's rates, and bonds that break without one a ceiling, from rejoining at every collision. The rates are for 10 Pa of the vapour in 100 Pa of N2, and are forward ones alone, so less is lost where the products rejoin. Surfaces, chains and routes of several steps aren't counted, and can be far faster. Against 5 measured rates of silanes' and aluminium alkyls' eliminations at high pressure, the rates were off by a mean factor of 18.1 in ωB97M-V, 19.8 in PBE0-D3(BJ) and 86.0 in r²SCAN-D4. As free-energy barriers, in ωB97M-V, 8 differences between them of over 0.2 eV (0.68 on average) were 29% off, and 100% had the right sign. So ωB97M-V missed our pass mark (tenfold, with differences under 50% off and 85% right in sign). No transition metal's rate was checked, nor the slowing at low pressure. These rates aren't in the simulation.", "Mo(N(CH3)2)4": {"fastest_at_400_°C": "Mo(N(CH3)2)4 → Mo(N(CH3)2)3(CH3N) + CH3", "log10 of a ceiling on the calculated channels' forward rate per second at 200, 300 and 400 °C": {"ωB97M-V": [-1.0, 2.5, 5.1], "PBE0-D3(BJ)": [0.7, 4.1, 6.2], "r²SCAN-D4": [4.8, 6.6, 6.8], "ωB97M(2)": [0.7, 4.1, 6.2]}}, "B2H6": {"fastest_at_400_°C": "BH3 → BH + H2", "doubts": ["These are the rates of the route through single BH3 alone, and neither the vapour's rate nor a ceiling on it: at 300 °C it's mostly oligomers, which may decompose far faster by themselves.", "The splitting of B2H6 isn't counted as decomposition. In ωB97M-V, under 0.1% of the formula units in 10 Pa are single BH3 at 100 °C, and 12.3% at 400 °C. The total lacks their reactions with each other, and the oligomers' own channels."], "log10 of the calculated channels' forward rate per second at 200, 300 and 400 °C": {"ωB97M-V": [-31.9, -23.5, -17.6], "PBE0-D3(BJ)": [-34.6, -25.7, -19.4], "r²SCAN-D4": [-33.9, -25.1, -19.0], "ωB97M(2)": [-32.9, -24.3, -18.2], "CCSD(T)": [-30.6, -22.4, -16.6]}}}}, "simulated_growth": {"about": "Simulated every 25 °C. Growth is the metal's atoms a nm² in the last cycle, and counts from 0.15. It's unlimited, as in chemical vapour deposition, if it's over 30 or if a dose of the precursor by itself still deposits over a quarter as much after 200 to 1,900 s of it, on the shared steps, which lack any traps or routes that this cycle's add. That deposit may then still be changing, by tenfold or more. What one reactant deposits otherwise is named at about that share, and etching is a net loss of the metal. Such rates assume an endless supply of gas. Self-limited growth needn't be saturated, since the cycle may clear the residues that stop a reactant by itself. A window is where growth is self-limited, the metal's share of the deposit is within 9 at.% of the film's, the precursor doesn't go on depositing with its residues, and no foreign solid is named. One is named only if it's favoured at the end of every dose (in unlimited growth, of the precursor's), among the elements and the incomplete set of compounds, nearly all binary, that were calculated. The face also has to hold over one atom a nm² of each of its foreign elements, even if only in whole ligands, so a solid may be favoured within a window too. Of several, the one that gains most for each of its atoms is named, though another may be more stable. All four functionals put every checked deposition from a halide, a carbonyl or RuO4 too far uphill, by about half of its enthalpy's mean size, so a lack of growth, or etching, may be false even where they agree.", "doubt": "The precursor's carbon has no sink in the model's main runs, so any that stays shuts the face, and limits the growth by assumption. A lack of deposition by the precursor alone, or a window's upper end, is therefore no sign that it's stable. In the other limit, if its carbon can also become graphite with no barrier, which may be too easy, the precursor alone first goes on depositing at 525 °C in rev-vdW-DF2. Only bare C atoms and chains become graphite, so any other fragments can jam the face, and delay that by over 100 K.", "rev-vdW-DF2": {"outcomes": {"50 °C": "no growth of Mo, with solid MoB2 favoured", "75 to 100 °C": "no growth of Mo, with solid BN favoured", "125 to 650 °C": "no growth of Mo, with solid B favoured"}, "°C": [100, 150, 200, 250, 300, 350, 400], "Mo in a cycle": [0, 0, 0, 0, 0, 0, 0], "Mo from the precursor alone, with no sink for its carbon": [0, 0, 0, 0, 0, 0, 0], "Mo from the precursor alone, if its residues can form solids, and its carbon graphite, with no barrier": [0.0064, 0, 0, 0, 0, 0, 0], "C left in broken ligands by its first dose": [9.6, 9.5, 8.9, 8.9, 8.8, 8.6, 8.3], "at_400_°C_where_the_cycles_give_no_growth": {"left_on_each_nm2": {"B*": 24, "C2*": 3.9, "N*": 3.1, "C*": 0.92}, "most_limiting_step": "The face is still slowly filling with C, of which the doses remove less than they bring."}}, "r²SCAN+rVV10": {"outcomes": {"50 °C": "no growth of Mo, with solid MoB2 favoured", "75 to 125 °C": "no growth of Mo, with solid BN favoured", "150 to 650 °C": "no growth of Mo, with solid B favoured"}, "°C": [100, 150, 200, 250, 300, 350, 400], "Mo in a cycle": [0, 0, 0, 0, 0, 0, 0], "Mo from the precursor alone, with no sink for its carbon": [0, 0, 0, 0, 0, 0, 0], "Mo from the precursor alone, if its residues can form solids, and its carbon graphite, with no barrier": [0, 0, 0, 0, 0, 0, 0], "C left in broken ligands by its first dose": [8.2, 11, 9.1, 8.9, 8.9, 8.8, 8.7], "at_400_°C_where_the_cycles_give_no_growth": {"left_on_each_nm2": {"B*": 25, "C2*": 3.9, "N*": 3.4, "C*": 0.37}, "most_limiting_step": "The face is still slowly filling with C, of which the doses remove less than they bring."}}, "optB88-vdW": {"outcomes": {"50 to 100 °C": "no growth of Mo, with solid BN favoured", "125 to 650 °C": "no growth of Mo, with solid B favoured"}, "°C": [100, 150, 200, 250, 300, 350, 400], "Mo in a cycle": [0, 0, 0, 0, 0, 0, 0], "Mo from the precursor alone, with no sink for its carbon": [0, 0, 0, 0, 0, 0, 0], "Mo from the precursor alone, if its residues can form solids, and its carbon graphite, with no barrier": [0.027, 0, 0, 0, 0, 0, 0], "C left in broken ligands by its first dose": [10, 9.2, 8.9, 8.9, 8.8, 8.6, 8.1], "at_400_°C_where_the_cycles_give_no_growth": {"left_on_each_nm2": {"B*": 24, "C2*": 3.7, "N*": 3.1, "C*": 1.1}, "most_limiting_step": "The face is still slowly filling with C, of which the doses remove less than they bring."}}, "RPBE": {"outcomes": {"50 to 100 °C": "no growth of Mo, with solid MoB2 favoured", "125 to 650 °C": "no growth of Mo, with solid B favoured"}, "°C": [100, 150, 200, 250, 300, 350, 400], "Mo in a cycle": [0, 0, 0, 0, 0, 0, 0], "Mo from the precursor alone, with no sink for its carbon": [0, 0, 0, 0, 0, 0, 0], "Mo from the precursor alone, if its residues can form solids, and its carbon graphite, with no barrier": [0, 0, 0, 0, 0, 0, 0], "C left in broken ligands by its first dose": [2.9, 2.5, 2.5, 2.6, 2.0, 1.5, 1.1], "at_400_°C_where_the_cycles_give_no_growth": {"left_on_each_nm2": {"B*": 24, "N*": 1.8, "C2*": 1.7, "C*": 0.12}, "most_limiting_step": "The face is still slowly filling with C and N, of which the doses remove less than they bring."}}, "rev-vdW-DF2, if every adsorbate crowds every other": {"50 to 75 °C": "no growth of Mo, with solid MoB2 favoured", "100 to 250 °C": "no growth of Mo, with solid MoB favoured", "275 to 650 °C": "no growth of Mo, with solid MoB2 favoured"}}, "one_simulated_cycle": {"about": "Cycle 100 of rev-vdW-DF2's simulation at 400 °C, on each nm². Only the largest amounts are given.", "doses": [{"dose": "Mo(N(CH3)2)4", "gases_given_off_less_taken_up": {}, "left_after_its_purge": {"B*": 24, "C2*": 3.9, "N*": 3.1, "C*": 0.91}}, {"dose": "B2H6", "gases_given_off_less_taken_up": {}, "left_after_its_purge": {"B*": 24, "C2*": 3.9, "N*": 3.1, "C*": 0.92}}]}, "simulated_window_up_to_400_°C": {"rev-vdW-DF2": "none", "r²SCAN+rVV10": "none", "optB88-vdW": "none", "RPBE": "none", "agreement": "No functional has one.", "rev-vdW-DF2, if every adsorbate crowds every other": "none"}}